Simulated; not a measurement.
{"formula": "Pt12Cu3Ga", "space_group": "P4/mmm", "property": "relaxed structure and formation energy", "method": {"name": "r²SCAN", "program": "our DFT code", "known_error": "On alloys and other crystals with few anions or none in our tests, it missed measured formation enthalpies by 0.05 eV per atom and volumes by 1.5% on average. Its competing phases and elements may have used any of our builds. Put on one zero, their energies agreed within 0.13 meV per atom in nine of ten, but about one magnetic run in fifty ended in another state."}, "notes": ["A learned potential took the relaxation's first steps, and DFT finished it. No distortion of lower symmetry was looked for, except any that an order of spins or orbitals brings, so the crystal may be unstable against one.", "The values with spin–orbit coupling rest on a further run, with no atom moved. All the others leave it out. In our tests on six compounds, our DFT code and VASP differed by 0.01 eV per atom on average in the coupling's effect on the formation energy.", "The hull is built from a list of measured and predicted phases of these elements, in the same method. Most of those were relaxed by a learned potential and then loosely by DFT, which in a few left the potential's cell as it was.", "In our tests the cohesive energies of 22 transition metals missed by 0.4 eV per atom on average, and a compound carries its elements' errors in proportion.", "The states at the Fermi level are averaged over about 0.1 eV.", "A label such as Pt1 counts that element's sites, in the structure's order.", "The formation energy is relative to fcc Pt, fcc Cu and α-Ga.", "Our list of phases has no other structure of this formula, so none was compared."], "structure": {"cell": {"a": 3.877, "c": 15.487}, "sites": [["Pt", "1a", 0, 0, 0], ["Pt", "1b", 0, 0, 0.5], ["Pt", "2g", 0, 0, 0.2488], ["Pt", "4i", 0, 0.5, 0.1242], ["Pt", "4i", 0, 0.5, 0.3735], ["Cu", "1c", 0.5, 0.5, 0], ["Cu", "2h", 0.5, 0.5, 0.2483], ["Ga", "1d", 0.5, 0.5, 0.5]], "relaxed_in": "r²SCAN", "before_relaxation": {"source": "a calculated one from the Alexandria database", "space_group": "P4/mmm", "cell": {"a": 3.912, "c": 15.662}, "sites": [["Pt", "1a", 0, 0, 0], ["Pt", "1b", 0, 0, 0.5], ["Pt", "2g", 0, 0, 0.2489], ["Pt", "4i", 0, 0.5, 0.1244], ["Pt", "4i", 0, 0.5, 0.3735], ["Cu", "1c", 0.5, 0.5, 0], ["Cu", "2h", 0.5, 0.5, 0.2484], ["Ga", "1d", 0.5, 0.5, 0.5]]}}, "values": {"formation_energy_eV_per_atom": -0.207, "energy_above_hull_meV_per_atom": 19, "cohesive_energy_eV_per_atom": 5.37, "band_gap_eV": 0.0, "states_at_fermi_level_per_eV_per_atom": 0.8, "unenhanced_sommerfeld_coefficient_mJ_per_K2_per_mol_of_atoms": 1.89, "density_g_per_cm3": 18.55, "volume_Å3_per_atom": 14.55, "magnetic_order": "none", "formation_energy_with_spin_orbit_eV_per_atom": -0.189, "band_gap_with_spin_orbit_eV": 0.0, "states_at_fermi_level_with_spin_orbit_per_eV_per_atom": 0.83, "dimensions_of_bonding": 3, "is_polar": false, "nearest_neighbours_Å": {"Pt–Cu": 2.73, "Pt–Pt": 2.73, "Pt–Ga": 2.74}, "neighbours": {"Pt1, Pt3 and Pt4": "8 Pt at 2.73 to 2.74 Å and 4 Cu at 2.73 to 2.74 Å [cuboctahedron]", "Pt2": "4 Ga at 2.74 Å and 8 Pt at 2.76 Å [cuboctahedron]", "Pt5": "8 Pt (6 at 2.74 and 2 at 2.76 Å), 2 Cu at 2.74 Å and 2 Ga at 2.76 Å [cuboctahedron]", "Cu1 and Cu2": "12 Pt at 2.73 to 2.74 Å [cuboctahedron]", "Ga": "12 Pt (4 at 2.74 and 8 at 2.76 Å) [cuboctahedron]"}, "shortest_distances_of_other_pairs_Å": {"Cu–Cu": 3.84, "Ga–Ga": 3.88, "Cu–Ga": 3.9}, "lowest_mixture_of_other_formulas": [{"formula": "Pt3Cu", "space_group": "Cmmm", "share_of_atoms": 0.75, "formation_energy_eV_per_atom": -0.141, "structure_is_from": "Alexandria"}, {"formula": "Pt3Ga", "space_group": "P4/mbm", "share_of_atoms": 0.25, "formation_energy_eV_per_atom": -0.48, "structure_is_from": "the Materials Project"}], "energy_above_that_mixture_meV_per_atom": 19}, "notes_on_the_results": {"notes": ["The relaxed crystal is itself among the listed phases, one from Alexandria.", "No lower state came from starting with parallel or opposed spins."]}, "run_times": {"relaxation_and_ground_state": ["The learned potential PET-MAD, first guess at the structure, which DFT may not use (16 atoms): 17 s on 4 vCPUs (AMD EPYC).", "Our DFT code, r²SCAN single point, 2 runs (16 atoms): 17 s (243 k-points, light settings) and 20 s (36 k-points, spin-polarised) on 4 vCPUs (Intel Xeon).", "Our DFT code, r²SCAN single point, 13 runs (16 atoms): from 9 s to 33 s (both of those: 243 k-points, spin-polarised, light settings) on 16 vCPUs (Intel Xeon), summing to 4.4 min.", "Our DFT code, r²SCAN relaxation (16 atoms, 196 k-points, 4 steps): 18 s on 16 vCPUs (Intel Xeon).", "Our DFT code, r²SCAN single point with band energies (16 atoms, 196 k-points, bands at 111 k-points): 15 s on 16 vCPUs (Intel Xeon).", "Our DFT code, r²SCAN single point with density of states (16 atoms, 98 k-points, 784-point k-mesh for the density of states): 13 s on 16 vCPUs (Intel Xeon).", "Our DFT code, r²SCAN+SOC single point with density of states (16 atoms, 98 k-points, 784-point k-mesh for the density of states): 61 s on 16 vCPUs (Intel Xeon).", "Together these used 1.7 vCPU-hours."]}}